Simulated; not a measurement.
{"material": "AlN with Sc on 33.3% of the cation sites, with the dopants filling whole columns along c, stress-free", "series": ["AlN with 16 Sc on cation sites, in a cell of 48 formula units, stress-free: the dopants' arrangement changes", "AlN with n Sc on cation sites, in a cell of 48 formula units, with the dopants filling whole columns along c, stress-free: the number n changes"], "method": "Plane-wave PAW DFT in our DFT code, with static nuclei, in a neutral periodic cell of 48 formula units, Al32Sc16N48. Structures were searched with the learned potential PET-MAD, which also proposed the steps, and relaxed on r²SCAN+rVV10's forces at the k-point (¼, ¼, ¼). Values in r²SCAN, PBEsol and LDA are each relaxed again in that functional, on its own lattice, and HSE06's are single points on the r²SCAN+rVV10 structures. Energies, gaps and charges are taken on four k-points that include Γ, after a search for lower electronic states, which also tries spin in the main method, and in the others if the gap is narrow. A gap is between the last filled and the first empty level there, a defect's included. The smooth cutoff is centred at 570 eV, or 510 eV in HSE06. The cell's size and c/a are free, and it keeps its hexagonal shape. Coordinations are Hoppe's effective ones, with their weighted bond lengths. The dopants' and vacancies' sites aren't searched again in the reversed state, so it can differ in energy. Uniform reversal is a climbing elastic band on which the columns of atoms along c are held in step. The atoms are otherwise free. A barrier is its top over the starting state. That top wasn't tested for a second unstable direction, so a lower way may lie beside it. The polarisation is half the charge that a reversal moves along c, by Berry phases. Those phases, and the images' and the reversed state's energies, are at (¼, ¼, ¼). The steepest slope is the field along c at which the band's own path would run downhill throughout. Nothing is relaxed in a field, so it only estimates the intrinsic coercive field. Real films switch by nuclei and moving walls, at lower fields. The free path holds no atoms, and its barrier depends on the cell's size. It was searched with PET-MAD, on which its way between the saddles rests. The other methods have only the saddle that is highest in the main one.", "known_errors": ["The checks against measurements give mean differences, for r²SCAN+rVV10 unless another method is named. Our marks were set beforehand. A value's is in brackets, and changes between compositions or stresses have to be within 50% of their size, with 80% going the right way.", "The polarisation, against the remanent one of AlScN, AlBN, AlYN, AlGdN, GaScN and ZnMgO films: 7% off on 15 values (mark 10%); the changes are 37% off; 6 of 6 go the right way. This met our marks.", "The steepest slope of a uniform reversal's energy against its polarisation, in stress-free cells, against alloy films' coercive fields: 4.0 times as large on 9 values (mark 50%). This missed our marks. In clamped AlScN it's 6 times. Films switch by nuclei and moving walls.", "That slope's relative changes, against those of coercive fields: the changes are 39% off; 12 of 14 go the right way. This met our marks.", "Barriers have no measured values. Other dopants weren't checked, nor the effects of vacancies.", "VASP's r²SCAN+rVV10 differs by 1% on 6 barriers (of 228 meV per formula unit on average).", "In undoped crystals, on 24 barriers (of 409 meV per formula unit on average), the differences from the RPA are 3% for r²SCAN+rVV10, 4% for r²SCAN, 8% for PBEsol, 4% for LDA and 2% for HSE06.", "The free path is searched twice, the second time harder, and the lower sound one is kept. ", "Our DFT code warns that the Berry phases' mesh is coarse, but 2×2×4 k-points changed 7 polarisations by 0.2% at most.", "Another quasi-random arrangement of the dopants changed 12 uniform barriers by 4% on average, and 19 meV per formula unit at most."], "starting_state": {"r²SCAN+rVV10": {"a_A": 3.259, "c_A": 5.005, "c_over_a": 1.536, "mean_u": 0.3943, "least_and_most_buckling_of_a_column_A": [0.35, 0.63], "volume_per_cation_site_A3": 23.02, "by_element": {"Al": {"coordination": 4.0, "bond_A": 1.904, "bader_charge_e": 2.49}, "Sc": {"coordination": 4.0, "bond_A": 2.077, "bader_charge_e": 1.89}, "N": {"coordination": 3.8, "bond_A": 1.944, "bader_charge_e": -2.29}}}, "gap_eV": {"r²SCAN+rVV10": 3.68, "HSE06": 4.56}}, "uniform_reversal": {"by the layered hexagonal structure": {"motion": "Each buckled layer flattens, and buckles the other way.", "barrier_meV_per_formula_unit": {"r²SCAN+rVV10": 108.5, "r²SCAN": 119.1, "PBEsol": 72.2, "LDA": 65.5, "HSE06": 104.1}, "polarisation_uC_per_cm2": {"r²SCAN+rVV10": 110.6, "r²SCAN": 111.3, "PBEsol": 109.2, "LDA": 109.7}, "steepest_slope_as_a_field_there_and_back_MV_per_cm": {"r²SCAN+rVV10": [16.4, 16.4], "r²SCAN": [17.7, 17.7], "PBEsol": [12.2, 12.2], "LDA": [11.5, 11.5]}, "reversed_state's_energy_meV_per_formula_unit": {"r²SCAN+rVV10": 0.0, "r²SCAN": 0.0, "PBEsol": 0.0, "LDA": 0.0}, "r²SCAN+rVV10": {"anions'_mean_travel_against_the_cations_A": 1.058, "effective_charge_of_an_anion_over_that_travel_e": -3.0, "images": {"charge_switched_uC_per_cm2": [0.0, 7.0, 15.9, 28.0, 45.9, 71.4, 112.7, 151.5, 176.1, 193.3, 205.2, 214.1, 221.1], "energy_meV_per_formula_unit": [0.0, 8.1, 28.1, 55.5, 85.4, 104.8, 107.6, 104.1, 84.3, 55.3, 28.1, 8.1, 0.0], "largest_force_left_eV_per_A": 0.05}}, "top": {"r²SCAN+rVV10": {"a_A": 3.419, "c_A": 4.318, "c_over_a": 1.263, "mean_u": 0.5018, "least_and_most_buckling_of_a_column_A": [-0.01, -0.01], "volume_per_cation_site_A3": 21.86, "by_element": {"Al": {"coordination": 4.4, "bond_A": 1.973, "bader_charge_e": 2.51}, "Sc": {"coordination": 4.9, "bond_A": 2.105, "bader_charge_e": 1.89}, "N": {"coordination": 4.5, "bond_A": 2.012, "bader_charge_e": -2.3}}}, "gap_eV": {"r²SCAN+rVV10": 1.73, "HSE06": 2.56}}}}, "lowest_free_path_found": {"search": "PET-MAD relaxed 10 paths, towards 1 reversed state. The one that was kept, by its r²SCAN+rVV10 top, began as the route by the layered hexagonal structure, taken by single columns. It has 16 high summits in PET-MAD, of which r²SCAN+rVV10 refined 2.", "barrier_meV_per_formula_unit": {"r²SCAN+rVV10": 76.9, "r²SCAN": 74.6, "PBEsol": 72.3, "HSE06": 72.8}, "r²SCAN+rVV10": {"barrier_eV_per_cell": 3.69, "barrier_over_the_lowest_uniform_one": 0.71, "columns_at_the_top": {"under a fifth of the way": 14, "on their way": 1, "over four fifths of the way": 9}}, "top": {"r²SCAN+rVV10": {"a_A": 3.283, "c_A": 4.987, "c_over_a": 1.519, "mean_u": 0.4782, "least_and_most_buckling_of_a_column_A": [-0.6, 0.63], "volume_per_cation_site_A3": 23.28, "by_element": {"Al": {"coordination": 3.9, "bond_A": 1.9, "bader_charge_e": 2.49}, "Sc": {"coordination": 3.9, "bond_A": 2.075, "bader_charge_e": 1.89}, "N": {"coordination": 3.7, "bond_A": 1.942, "bader_charge_e": -2.29}}}, "gap_eV": {"r²SCAN+rVV10": 3.07, "HSE06": 3.93}}}, "changes": {"from": "AlN with Sc on 33.3% of the cation sites, stress-free", "the barrier to uniform reversal by the layered hexagonal structure, in meV per formula unit": {"r²SCAN+rVV10": 26.7, "r²SCAN": 27.9, "PBEsol": 19.5, "LDA": 19.5, "HSE06": 23.8, "methods_agree_on_the_sign": "yes"}, "the barrier on the lowest free path found, in meV per formula unit": {"r²SCAN+rVV10": 16.9, "r²SCAN": 16.5, "HSE06": 15.9, "methods_agree_on_the_sign": "yes among these, but there is no value in LDA"}, "the polarisation that reverses by the layered hexagonal structure, in μC/cm²": {"r²SCAN+rVV10": 0.1, "r²SCAN": 0.0, "PBEsol": 0.8, "LDA": 1.1, "methods_agree_on_the_sign": "too close to tell"}}, "r²SCAN+rVV10_structure_at_the_top_by_the_layered_hexagonal_structure": {"cell_A": [[10.256, 0.0, 0.0], [0.0, 11.843, 0.0], [0.0, 0.0, 8.637]], "fractional_positions": {"Al": "0.9997 0.0008 0.9731; 0.1546 0.2489 0.9731; 0.9996 0.1623 0.2231; 0.1583 0.4118 0.2230; 0.9997 0.0008 0.4731; 0.1546 0.2489 0.4731; 0.9996 0.1623 0.7231; 0.1583 0.4118 0.7230; 0.0001 0.5026 0.9730; 0.1575 0.7547 0.9730; 0.0040 0.6686 0.2231; 0.1577 0.9188 0.2230; 0.0001 0.5026 0.4730; 0.1575 0.7547 0.4730; 0.0040 0.6686 0.7231; 0.1577 0.9188 0.7230; 0.3234 0.1676 0.2230; 0.3234 0.1676 0.7230; 0.4991 0.7543 0.9731; 0.4988 0.9218 0.2231; 0.4991 0.7543 0.4731; 0.4988 0.9218 0.7231; 0.8395 0.2466 0.9731; 0.6745 0.1598 0.2231; 0.8395 0.2466 0.4731; 0.6745 0.1598 0.7231; 0.6731 0.5041 0.9731; 0.8451 0.7501 0.9731; 0.8450 0.9152 0.2231; 0.6731 0.5041 0.4731; 0.8451 0.7501 0.4731; 0.8450 0.9152 0.7231", "Sc": "0.3246 0.9990 0.9732; 0.5022 0.2423 0.9732; 0.5039 0.4145 0.2232; 0.3246 0.9990 0.4732; 0.5022 0.2423 0.4732; 0.5039 0.4145 0.7232; 0.3229 0.4974 0.9732; 0.3267 0.6753 0.2233; 0.3229 0.4974 0.4732; 0.3267 0.6753 0.7232; 0.6763 0.9933 0.9732; 0.8404 0.4135 0.2232; 0.6763 0.9933 0.4732; 0.8404 0.4135 0.7232; 0.6724 0.6767 0.2232; 0.6724 0.6767 0.7232", "N": "0.0005 0.0028 0.2241; 0.1586 0.2488 0.2241; 0.9985 0.1628 0.4741; 0.1479 0.4083 0.4741; 0.0005 0.0028 0.7241; 0.1586 0.2488 0.7241; 0.9985 0.1628 0.9741; 0.1479 0.4083 0.9741; 0.0109 0.5085 0.2241; 0.1530 0.7604 0.2241; 0.0026 0.6641 0.4741; 0.1515 0.9131 0.4741; 0.0109 0.5085 0.7241; 0.1530 0.7604 0.7241; 0.0026 0.6641 0.9741; 0.1515 0.9131 0.9741; 0.3268 0.0012 0.2238; 0.5011 0.2321 0.2239; 0.3153 0.1744 0.4741; 0.5115 0.4209 0.4739; 0.3268 0.0012 0.7238; 0.5011 0.2321 0.7239; 0.3153 0.1744 0.9741; 0.5115 0.4209 0.9739; 0.3200 0.4931 0.2238; 0.4985 0.7642 0.2242; 0.3282 0.6787 0.4738; 0.4989 0.9122 0.4742; 0.3200 0.4931 0.7238; 0.4985 0.7642 0.7242; 0.3282 0.6787 0.9738; 0.4989 0.9122 0.9742; 0.6731 0.9947 0.2238; 0.8368 0.2372 0.2241; 0.6830 0.1671 0.4742; 0.8370 0.4163 0.4738; 0.6731 0.9947 0.7238; 0.8368 0.2372 0.7241; 0.6830 0.1671 0.9742; 0.8370 0.4163 0.9738; 0.6721 0.5044 0.2242; 0.8510 0.7563 0.2242; 0.6714 0.6720 0.4739; 0.8507 0.9088 0.4742; 0.6721 0.5044 0.7242; 0.8510 0.7563 0.7242; 0.6714 0.6720 0.9739; 0.8507 0.9088 0.9742"}}, "notes_on_the_results": {"doubts": ["In LDA no saddle was found near the free path's top, so it has no value there."]}, "run_times": ["one route's r²SCAN+rVV10 relaxations and elastic bands in our DFT code, with starts and steps from PET-MAD (96 atoms): 732 s on 8 vCPUs (Intel Xeon).", "a search for paths with PET-MAD, and its r²SCAN+rVV10 saddles in our DFT code, 2 runs (96 atoms): 4,095 to 14,221 s each on 8 vCPUs (Intel Xeon).", "r²SCAN+rVV10 single points in our DFT code, with a search for lower electronic states and Bader charges (96 atoms): 920 s on 8 vCPUs (Intel Xeon).", "the phases, bands and saddle relaxed again in r²SCAN, in our DFT code, with steps from PET-MAD (96 atoms): 752 s on 8 vCPUs (Intel Xeon).", "r²SCAN single points in our DFT code, with a search for lower electronic states (96 atoms): 262 s on 8 vCPUs (AMD EPYC).", "the phases, bands and saddle relaxed again in PBEsol, in our DFT code, with steps from PET-MAD (96 atoms): 419 s on 8 vCPUs (Intel Xeon).", "PBEsol single points in our DFT code, with a search for lower electronic states (96 atoms): 80 s on 8 vCPUs (Intel Xeon).", "the phases, bands and saddle relaxed again in LDA, in our DFT code, with steps from PET-MAD (96 atoms): 470 s on 8 vCPUs (AMD EPYC).", "LDA single points in our DFT code, with a search for lower electronic states (96 atoms): 51 s on 8 vCPUs (AMD EPYC).", "HSE06 single points in our DFT code, with a search for lower electronic states (96 atoms): 2,041 s on 16 vCPUs (Intel Xeon).", "r²SCAN+rVV10 single points in our DFT code, with a search for lower electronic states and Berry phases (96 atoms): 612 s on 8 vCPUs (Intel Xeon).", "r²SCAN single points in our DFT code, with a search for lower electronic states and Berry phases (96 atoms): 476 s on 8 vCPUs (Intel Xeon).", "PBEsol single points in our DFT code, with a search for lower electronic states and Berry phases (96 atoms): 128 s on 8 vCPUs (Intel Xeon).", "LDA single points in our DFT code, with a search for lower electronic states and Berry phases (96 atoms): 252 s on 8 vCPUs (Intel Xeon)."]}